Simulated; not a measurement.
{"formula": "Ti2Ru3Ge", "space_group": "Cmmm", "property": "optical response and colour of a metal", "method": {"name": "r²SCAN", "program": "dft", "known_error": "In our tests on 21 metals, its reflectance near 633 nm missed the measured one by 4 percentage points in the median, but by 19 to 28 in copper, TiN and AuAl₂, and in an earlier test by 38 in VN."}, "notes": ["The spectrum is that of independent particles, without local fields or spin–orbit coupling. The free electrons' damping isn't calculated, but taken as 0.1 eV. The transitions between bands are smeared by 0.1 eV, and their lifetimes, which would smooth peaks and dips, are left out.", "A reflectance is a flat surface's at normal incidence, and the colour is that of its mirror reflection in daylight. They and ε are means over polarisations. The film is free-standing and has that mean ε, and the sunlight is AM1.5G. The sphere is far smaller than the wavelength, and a value for a range is a mean over photon energy.", "The lowest plasmon is taken as the first energy at which ε₁ rises through zero with an ε₂ under 2, or under 5 if that zero is sharp. The strongest peak of energy loss can lie far higher. Over 8 eV ε₁ often grazes zero, so the plasmon can be many eV wide, and another zero could have counted. Its energy hasn't been tested against measurement."], "structure": {"cell": {"a": 4.26, "b": 12.854, "c": 3.077}, "sites": [["Ti", "4i", 0, 0.336, 0], ["Ru", "2c", 0.5, 0, 0.5], ["Ru", "4j", 0, 0.1664, 0.5], ["Ge", "2a", 0, 0, 0]], "relaxed_in": "r²SCAN", "starting_structure": "a calculated one from the Alexandria database"}, "values": {"unscreened_plasma_energy_of_free_electrons_eV": 1.88, "least_unscreened_plasma_energy_over_polarisations_eV": 1.37, "polarisation_of_plasmon_and_onset": "along c", "lowest_plasmon_eV": 12.35, "interband_onset_eV": null, "reflectance_percent": {"450 nm": 59, "550 nm": 56, "633 nm": 55, "650 nm": 56}, "permittivity_at_633_nm": {"ε1": 22, "ε2": 29}, "interband_ε2": {"0.5 eV": 6.2, "0.75 eV": 10, "1 eV": 18, "1.25 eV": 20, "1.5 eV": 24, "2 eV": 28, "3 eV": 31, "5 eV": 14}, "colour_CIELAB": {"L*": 80, "a*": 0, "b*": -3, "C*": 3}, "sunlight_absorbed_by_an_opaque_piece_percent": 45, "daylight_through_a_10_nm_film_percent": 12, "width_of_hyperbolic_range_eV": 0.0, "absorption_of_a_small_sphere_in_water_um2_per_um3": {"400 to 700 nm": 6.0, "700 to 1350 nm": 1.8}, "mean_interband_ε2_from_800_to_2500_nm": 16}, "ground_state": {"method": "r²SCAN", "program": "dft", "energy_above_hull_meV_per_atom": 60, "magnetic_order": "none"}, "notes_on_the_results": {"notes": ["The free electrons' plasma energy is 1.88 eV (1.9 along a, 1.4 along b and 2.3 along c). The plasmon is given for light polarised along c, where the crystal conducts best. That polarisation's ε₁ first rises through zero at 0.35 eV, but with an ε₂ of 21 that is too damped to count as a plasmon. The lowest zero that is sharp, or has little loss, is the plasmon at 12.35 eV.", "Up to 8 eV, the mean ε₂ of the transitions between bands has a local peak of 36 at 2.6 eV. For light polarised along c, the ε₂ of the transitions between bands is already over 1 at 0.3 eV, the lowest energy that is looked at, so no onset is given. A clear window, in which it stays under 1 just above the plasmon, is looked for only where the plasmon lies under 5 eV.", "The absorption of a small sphere of it in water has no strong, clear peak between 0.5 and 5 eV, but rises to 37 μm² per μm³ by 5 eV. The sphere's plasmon needs ε₁ near −3.5 and a small ε₂.", "From 3.38 eV to 3.94 eV, ε₁ is negative for one polarisation and positive for another, and that is the widest of several such stretches. But to count as hyperbolic it has to be larger in size than ε₂ in both, and no such range is 0.05 eV wide. Within that stretch it comes nearest at 3.72 eV, where ε is −2.9 + 24i along a, −1.9 + 25i along b and 3.0 + 25i along c."]}, "run_times": {"this_property": ["r²SCAN single point with independent-particle optics (6 atoms, 672 k-points, 336-point k-mesh for the optics, 96 bands, k·p interpolation between the k-points): 76 s on 4 vCPUs (AMD EPYC)."]}}